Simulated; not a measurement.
{"material": "Fm-3m Al(100) on I4₁/amd Mo₂N(001)", "family": "joints between two conductors", "design": {"substrate": "Mo2N", "film": "Al", "fit": 1}, "method": "One abrupt interface between two stoichiometric slabs in vacuum, at 0 K, with the film strained to the substrate. Indices are on the axes of each space group's standard setting. Each crystal was relaxed beforehand in r²SCAN+rVV10 in VASP. The learned potential PET-MAD ranked its faces and endings, and with D3 chose the arrangement, and but for magnetic metals and some other magnets set the film's thinning and inner displacements and each slab's far face, which DFT holds as they are. r²SCAN+rVV10 in our DFT code (PAW, 480 eV, dipole correction) relaxed up to 6 Å on each side of the interface, and the same atoms of each slab alone, for up to three pairs of endings. The values are those of the pair with the highest work of separation less the cost of its two cuts, which is the potential's less what the bare slabs gain in DFT.", "check_against_measurements": {"summary": "The works were compared with published values for 30 pairs. The 6 pairs of solid elements, whose values rest on estimated surface energies, were 0.27 J/m² off (root mean square), but the 24 of a metal on a carbide, nitride or boride, mostly measured as liquid drops and then raised by 28% (the median by which the solid metals' calculated surface energies exceed their liquids' measured surface tensions), were 1.3 J/m² too high on average, and their differences hardly beat predicting none (1.15 against 1.26 J/m²). The work functions of 41 faces, nearly all of elements, were 0.31 eV off, and 0.11 eV too low on average. Works between other compounds, and the distance, are unchecked. About a fifth of the library was added after this comparison: most of its magnets, ordered alloys and semimetals, every crystal of over 24 atoms, and those with Pr, Nd or a noble gas.", "properties": {"work of separation": {"bar": "missed, with an error in a change of 1.18 J/m², against a bar of 0.45 and 1.44 for predicting no change", "least_change_taken_as_resolved": "1.45 J/m²"}, "contact potential": {"bar": "missed, with an error in a change of 0.41 eV, against a bar of 0.30 and 0.82 for predicting no change", "least_change_taken_as_resolved": "0.45 eV"}}}, "warnings": ["Nothing tests how far the two crystals would react in time, or whether this interface could be grown. Other faces, endings or oxygen contents can give very different values."], "substrate": {"formula": "Mo2N", "space_group": "I4_1/amd", "lattice_lengths_A": [4.255, 4.255, 7.913], "face": "(001)", "cells_in_the_ending": 1, "outer_planes_before_relaxing": "Mo₂N, Mo₂N at 2.1 Å", "on_the_relaxed_bare_face": "each element's outermost atom lies at a depth of 0.0 Å for N and 0.3 Å for Mo", "bare_work_function_eV": 3.76}, "film": {"formula": "Al", "space_group": "Fm-3m", "lattice_lengths_A": [3.978, 3.978, 3.978], "face": "(100)", "cells_in_the_ending": 1, "outer_planes_before_relaxing": "Al, Al at 2.0 Å", "note": "The lattice lengths are the unstrained crystal's, and the bare levels the strained film's.", "bare_work_function_eV": 4.38}, "fit": "9 cells of Al(100) on 4 of Mo₂N(001), with [01-1] along [100], in 72.4 Å² and 126 atoms; the film is strained by +0.9% and +0.9% in the plane and −0.8% along its normal", "values": {"work_of_separation_J_per_m2": 2.82, "shortest_distance_across_A": 2.14, "contact_potential_eV": 0.63}, "standard_errors": {}, "definitions": {"work_of_separation_J_per_m2": "The energy to part the interface into two relaxed slabs, with the film still strained.", "shortest_distance_across_A": "The shortest distance between an atom of the substrate and one of the film.", "contact_potential_eV": "The film's work function less the substrate's, on the bare faces that join."}, "search": ["the learned potential PET-MAD, with D3's dispersion, relaxed 32 placings, and has a work of separation of 2.95 J/m² for this one", "Mo₂N ends, before relaxing and in one cell of its face, in Mo₂N, Mo₂N at 2.1 Å"], "other_endings": [], "bonding": "shortest distance across 2.14 Å (Al–N, the film's atom first); contacts within 1.17 times their covalent radii and 0.7 Å of both atoms' shortest: Al–N 2.8 per nm² at 2.14–2.16 Å, Al–Mo 24.9 per nm² at 2.65–3.21 Å", "structure": {"cell_A": [[8.51, 0.0, 0.0], [0.0, 8.51, 0.0], [0.0, 0.0, 35.84]], "symbols": "Mo N Mo Mo N Mo Mo N Mo Mo N Mo Mo N Mo Mo N Mo Mo N Mo Mo N Mo Mo N Mo Mo N Mo Mo N Mo Mo N Mo Mo N Mo Mo N Mo Mo N Mo Mo N Mo Mo N Mo Mo N Mo Mo N Mo Mo N Mo Mo N Mo Mo N Mo Mo N Mo Mo N Mo Al Al Al Al Al Al Al Al Al Al Al Al Al Al Al Al Al Al Al Al Al Al Al Al Al Al Al Al Al Al Al Al Al Al Al Al Al Al Al Al Al Al Al Al Al Al Al Al Al Al Al Al Al Al", "substrate_atoms": 72, "positions_from_the_learned_potential_A": [[2.1, 2.26, 7.04], [8.48, 2.05, 6.74], [4.24, 4.22, 7.08], [2.1, 0.01, 8.79], [2.09, 2.11, 9.03], [4.23, 2.08, 8.91], [8.48, 0.02, 10.84], [2.08, 0.0, 10.92], [2.14, 2.13, 11.1], [8.5, 2.13, 12.69], [0.06, 0.01, 12.92], [2.18, 4.26, 12.99], [2.17, 2.13, 14.92], [0.04, 2.13, 14.75], [4.3, 4.27, 15.1], [2.14, 8.49, 16.78], [2.18, 2.12, 17.0], [4.29, 2.11, 16.78], [2.1, 6.51, 7.04], [8.48, 6.31, 6.74], [4.24, 8.48, 7.08], [2.1, 4.26, 8.79], [2.09, 6.36, 9.03], [4.23, 6.33, 8.91], [8.48, 4.28, 10.84], [2.08, 4.26, 10.92], [2.14, 6.39, 11.1], [8.5, 6.38, 12.7], [0.06, 4.25, 12.92], [2.18, 8.49, 12.99], [2.15, 6.38, 14.78], [0.03, 6.38, 14.72], [4.3, 8.49, 15.08], [2.16, 4.28, 16.8], [2.2, 6.38, 16.82], [4.3, 6.41, 17.25], [6.36, 2.26, 7.04], [4.23, 2.05, 6.74], [8.5, 4.22, 7.08], [6.36, 0.01, 8.79], [6.34, 2.11, 9.03], [8.48, 2.08, 8.91], [4.22, 0.02, 10.84], [6.33, 0.0, 10.92], [6.4, 2.13, 11.1], [4.24, 2.13, 12.69], [4.32, 0.0, 12.94], [6.42, 4.27, 12.99], [6.43, 2.13, 14.93], [4.3, 2.13, 14.71], [0.04, 4.23, 15.03], [6.45, 8.48, 16.78], [6.4, 2.11, 17.01], [0.03, 2.13, 16.9], [6.36, 6.51, 7.04], [4.23, 6.31, 6.74], [8.5, 8.48, 7.08], [6.36, 4.26, 8.79], [6.34, 6.36, 9.03], [8.48, 6.33, 8.91], [4.22, 4.28, 10.84], [6.33, 4.26, 10.92], [6.4, 6.39, 11.1], [4.25, 6.38, 12.79], [4.31, 4.25, 12.94], [6.42, 8.48, 13.0], [6.43, 6.38, 14.77], [4.29, 6.38, 14.95], [0.04, 0.02, 15.02], [6.44, 4.28, 16.8], [6.4, 6.38, 16.81], [0.05, 6.38, 16.75], [7.14, 6.44, 29.1], [5.72, 7.86, 27.08], [7.14, 6.45, 25.08], [5.72, 7.86, 23.1], [7.18, 6.44, 21.01], [5.67, 7.84, 19.2], [1.46, 6.44, 29.1], [0.04, 7.86, 27.08], [1.46, 6.45, 25.08], [0.05, 7.86, 23.07], [1.41, 6.45, 21.01], [0.04, 8.28, 18.56], [4.3, 6.44, 29.1], [2.88, 7.86, 27.08], [4.3, 6.45, 25.08], [2.88, 7.86, 23.11], [4.3, 6.45, 21.22], [2.92, 7.84, 19.2], [7.14, 3.6, 29.1], [5.72, 5.03, 27.08], [7.14, 3.61, 25.08], [5.73, 5.03, 23.1], [7.1, 3.66, 21.13], [5.68, 5.04, 19.2], [1.46, 3.6, 29.1], [0.04, 5.03, 27.08], [1.46, 3.61, 25.08], [0.04, 5.03, 23.07], [1.49, 3.66, 21.13], [0.04, 4.51, 18.56], [4.3, 3.6, 29.1], [2.88, 5.03, 27.08], [4.3, 3.61, 25.08], [2.87, 5.04, 23.11], [4.3, 3.59, 21.1], [2.91, 5.04, 19.2], [7.14, 0.77, 29.1], [5.72, 2.19, 27.08], [7.14, 0.77, 25.08], [5.73, 2.19, 23.08], [7.08, 0.71, 21.13], [5.75, 2.24, 19.01], [1.46, 0.77, 29.1], [0.04, 2.19, 27.08], [1.46, 0.77, 25.08], [0.04, 2.19, 23.07], [1.52, 0.71, 21.13], [0.04, 2.15, 19.55], [4.3, 0.77, 29.1], [2.88, 2.19, 27.08], [4.3, 0.77, 25.08], [2.87, 2.19, 23.08], [4.3, 0.79, 21.08], [2.84, 2.23, 19.0]], "relaxed_positions_A": [[2.1, 2.26, 7.04], [8.48, 2.05, 6.74], [4.24, 4.22, 7.08], [2.1, 0.01, 8.79], [2.09, 2.11, 9.03], [4.23, 2.08, 8.91], [8.48, 0.02, 10.84], [2.08, 0.0, 10.92], [2.14, 2.13, 11.1], [8.51, 2.13, 12.73], [0.01, 0.01, 12.92], [2.14, 4.26, 13.01], [2.14, 2.13, 14.96], [0.0, 2.13, 14.78], [4.26, 4.26, 15.1], [2.11, 8.47, 16.82], [2.14, 2.13, 17.04], [4.27, 2.11, 16.82], [2.1, 6.51, 7.04], [8.48, 6.31, 6.74], [4.24, 8.48, 7.08], [2.1, 4.26, 8.79], [2.09, 6.36, 9.03], [4.23, 6.33, 8.91], [8.48, 4.28, 10.84], [2.08, 4.26, 10.92], [2.14, 6.39, 11.1], [8.51, 6.38, 12.71], [0.0, 4.25, 12.92], [2.14, 8.49, 13.01], [2.11, 6.39, 14.77], [0.01, 6.38, 14.74], [4.26, 8.5, 15.1], [2.12, 4.29, 16.82], [2.16, 6.38, 16.78], [4.27, 6.39, 17.23], [6.36, 2.26, 7.04], [4.23, 2.05, 6.74], [8.5, 4.22, 7.08], [6.36, 0.01, 8.79], [6.34, 2.11, 9.03], [8.48, 2.08, 8.91], [4.22, 0.02, 10.84], [6.33, 0.0, 10.92], [6.4, 2.13, 11.1], [4.26, 2.13, 12.71], [4.26, 0.01, 12.94], [6.38, 4.27, 13.01], [6.38, 2.13, 14.96], [4.26, 2.13, 14.73], [0.01, 4.22, 15.03], [6.43, 8.47, 16.82], [6.4, 2.13, 17.04], [0.02, 2.11, 16.9], [6.36, 6.51, 7.04], [4.23, 6.31, 6.74], [8.5, 8.48, 7.08], [6.36, 4.26, 8.79], [6.34, 6.36, 9.03], [8.48, 6.33, 8.91], [4.22, 4.28, 10.84], [6.33, 4.26, 10.92], [6.4, 6.39, 11.1], [4.26, 6.38, 12.83], [4.26, 4.24, 12.94], [6.38, 8.49, 13.01], [6.41, 6.39, 14.76], [4.26, 6.38, 15.0], [0.01, 0.02, 15.03], [6.43, 4.29, 16.82], [6.38, 6.38, 16.77], [0.02, 6.38, 16.79], [7.12, 6.41, 29.09], [5.7, 7.83, 27.07], [7.12, 6.41, 25.07], [5.71, 7.82, 23.09], [7.17, 6.41, 21.06], [5.64, 7.81, 19.26], [1.45, 6.41, 29.09], [0.03, 7.83, 27.07], [1.45, 6.41, 25.07], [0.03, 7.82, 23.06], [1.4, 6.41, 21.06], [0.02, 8.08, 18.85], [4.29, 6.41, 29.09], [2.87, 7.83, 27.07], [4.29, 6.41, 25.07], [2.87, 7.82, 23.09], [4.28, 6.41, 21.24], [2.92, 7.81, 19.26], [7.12, 3.57, 29.09], [5.7, 4.99, 27.07], [7.12, 3.58, 25.07], [5.71, 5.0, 23.09], [7.09, 3.62, 21.17], [5.65, 5.0, 19.26], [1.45, 3.57, 29.09], [0.03, 4.99, 27.07], [1.45, 3.58, 25.07], [0.03, 5.0, 23.06], [1.49, 3.62, 21.17], [0.02, 4.75, 18.89], [4.29, 3.57, 29.09], [2.87, 4.99, 27.07], [4.29, 3.58, 25.07], [2.86, 5.0, 23.1], [4.29, 3.55, 21.15], [2.92, 5.0, 19.26], [7.12, 0.74, 29.09], [5.7, 2.16, 27.07], [7.12, 0.74, 25.07], [5.71, 2.16, 23.07], [7.09, 0.68, 21.16], [5.75, 2.16, 19.08], [1.45, 0.74, 29.09], [0.03, 2.16, 27.07], [1.45, 0.74, 25.07], [0.03, 2.15, 23.06], [1.49, 0.68, 21.16], [0.03, 2.15, 19.55], [4.29, 0.74, 29.09], [2.87, 2.16, 27.07], [4.29, 0.74, 25.07], [2.87, 2.16, 23.07], [4.29, 0.76, 21.14], [2.83, 2.16, 19.09]], "largest_force_eV_per_A": 0.048}, "run_times": ["structure search with the learned potential PET-MAD and D3 (126 atoms): 165 s on 16 vCPUs (AMD EPYC).", "r²SCAN+rVV10 relaxation of a slab in our DFT code, 3 runs (54 to 126 atoms): 28 to 236 s each on 16 vCPUs (AMD EPYC).", "r²SCAN+rVV10 single point of a slab in our DFT code, 3 runs (54 to 126 atoms): 25 to 110 s each on 16 vCPUs (AMD EPYC)."]}